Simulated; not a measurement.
{"material": "amorphous SiO₂/largely crystalline HfO₂ with an oxide layer of 75% Ho and 25% U", "family": "dipole layers between amorphous silica and largely crystalline hafnia", "design": {"dopant": "U", "codopant": "Ho", "share": 75}, "added_cations_1e14_per_cm2": {"Ho": 5.44, "U": 1.81}, "method": "Learned potentials made this structure. NEP89 quenched the two films, and PET-MAD relaxed them, and then, with every mass set to 25 u, melted the middle of the stack at 5000 K, held it at 3200 K for 4.5 ps, cooled it to 1400 K in 9 ps and then to 100 K, and relaxed it. r²SCAN in our DFT code at 500 eV (PAW, Γ point, dipole correction) then relaxed it for up to 12 steps, towards 0.12 eV/Å. Atoms tagged 0 stayed where the potentials put them, and those tagged 2 moved as one body. The undoped stacks' and crystalline oxides' values were calculated beforehand in our DFT code, with the same PAW files. A threshold shift is the vacuum step of a blank, which is the same stack with a layer of HfO₂, less this stack's. The learned potential is poor for open 4f shells, so it melted Y in place of Ho, and only the DFT relaxation tells the two apart. There Ho is trivalent, with its 4f electrons held in the core, so their levels are left out of the gap.", "check_against_measurements": "This method missed its check: for six elements, differences between mean shifts were 0.32 V off, where 0.25 was allowed and predicting no change gives 0.44. That supports a large change's direction, and not its size. The other quantities are unchecked. No measured shift was compared for Ho. No measured shift was compared for U.", "limits": "There is no silicon channel, gate metal or fixed charge, and the layer was put at the interface by hand. The potentials have no explicit long-range electrostatics. PET-MAD's energies favour large dipoles more than r²SCAN's do, so it probably exaggerates differences between layers. The slab's free faces can set its gap. The melt's height is fixed by an assumed volume for each oxide, which the added thickness mostly repeats.", "note": "This is one small glass. Its step scatters from glass to glass by 0.6 to 1.2 V, depending on the layer, so only the mean of many is a prediction. A state's shares are as our DFT code divides it among the atoms, and another division would give other shares.", "caution": "Some of these results are doubtful; see the notes after them.", "zero_of_the_shifts": "The blank only adds HfO₂ to HfO₂, which should shift nothing, yet its vacuum step lies 0.26 ± 0.05 V from that of the stack with no layer, for an unknown cause. So the zero of these shifts is unsure by about that much, and those from the blank were mostly more negative than the measured ones. This layer's mean shift is negative from the blank and positive from the stack with no layer, so the calculation doesn't show which way it moves a threshold.", "threshold_shift_of_all_cells_V": {"mean": -0.225, "standard_error": 0.073, "cells": 126, "mean_from_the_stack_with_no_layer": 0.042}, "r2SCAN": {"vacuum_step_hafnia_less_silica_eV": -0.178, "slab_gap_eV": 1.814, "highest_filled_state_shares": {"O": 0.95, "Si": 0.0, "Hf": 0.05, "U": 0.0, "Ho": 0.0}, "lowest_empty_state_shares": {"O": 0.1, "Si": 0.0, "Hf": 0.0, "U": 0.9, "Ho": 0.0}, "threshold_shift_V": -1.746, "largest_force_left_eV_per_angstrom": 0.083, "dopants": {"Ho": {"effective_coordination_number": 5.51, "oxygen_bond_angstrom": 2.266, "share_of_its_oxygens_on_Si": 0.32, "share_of_its_oxygens_on_Hf": 0.61}, "U": {"effective_coordination_number": 4.68, "oxygen_bond_angstrom": 2.025, "share_of_its_oxygens_on_Si": 0.0, "share_of_its_oxygens_on_Hf": 0.44}}, "Si_O_Si_bridges": 44, "oxygens_on_one_Si": 8, "O_O_bonds": 0}, "structure_from_the_learned_potentials": {"cell_angstrom": [10.5, 10.5, 29.0], "elements": "O O O O O Si O Si O O O O Si O Si O Si O Si O O O O Si O Si Si Si O Si O O O Si O Si Si O Si Si O O Si O O Si O Si O O O O O O O Si Si O O O O Si O O O O O O Si O O Si O O O O Hf O Hf Hf Hf Hf O O O O O O O Hf O O O O O O Hf O Hf Hf O O O O O O Hf O O O O Hf O Hf O O O Hf O Hf O O O O Hf O O O O O Hf Hf Hf O O Hf Hf O O Hf O Hf Hf Hf U O Ho O Ho Ho O O O Ho Ho O O O O O O O Ho O U O O", "tags": "11101000101010011001111111101001000111111101001000110011101000000100001011211122222121222121112122121111212211212121222222112212221211111211211211111111111111111111111", "positions_angstrom": [[5.45, 0.881, 10.268], [2.03, 8.024, 9.814], [5.512, 4.539, 11.694], [7.817, 4.798, 7.814], [0.169, 3.903, 11.91], [1.522, 1.25, 6.063], [5.402, 3.393, 7.557], [4.64, 0.647, 6.194], [4.215, 8.047, 13.048], [2.52, 8.545, 5.243], [3.949, 4.462, 9.621], [1.077, 5.396, 6.544], [4.992, 10.335, 9.131], [9.558, 6.74, 7.775], [8.636, 4.002, 6.658], [9.499, 0.936, 9.124], [1.377, 8.889, 11.051], [3.071, 0.876, 5.949], [10.462, 2.067, 8.417], [1.624, 7.893, 12.33], [10.176, 6.112, 12.882], [7.516, 6.865, 9.434], [2.121, 10.232, 11.422], [9.576, 5.137, 11.727], [8.38, 0.608, 14.052], [5.917, 7.896, 13.332], [6.331, 7.678, 10.201], [1.106, 8.886, 5.961], [7.184, 2.545, 11.464], [4.436, 5.568, 5.562], [0.708, 10.421, 5.5], [0.73, 2.754, 9.685], [4.964, 9.688, 5.561], [10.241, 6.297, 6.356], [1.336, 2.779, 5.458], [2.922, 7.061, 12.867], [4.452, 5.383, 10.852], [7.92, 0.097, 11.07], [6.607, 1.035, 11.401], [9.467, 0.233, 10.604], [3.231, 5.757, 11.879], [9.485, 5.355, 10.083], [2.011, 4.146, 6.09], [10.283, 9.314, 10.752], [1.316, 8.785, 7.587], [4.153, 4.334, 8.042], [2.184, 2.414, 12.117], [5.995, 3.208, 6.033], [0.04, 7.7, 5.578], [4.352, 5.691, 7.183], [8.085, 4.818, 12.219], [5.005, 6.73, 10.178], [7.597, 3.036, 5.927], [9.241, 5.176, 5.688], [3.404, 10.022, 9.219], [0.79, 2.518, 11.282], [6.808, 3.852, 12.368], [9.753, 3.099, 7.399], [2.322, 6.315, 14.174], [5.626, 4.54, 5.168], [3.855, 8.33, 7.482], [4.02, 8.399, 5.852], [4.667, 7.1, 5.116], [5.421, 1.825, 5.429], [1.115, 1.322, 7.608], [5.938, 9.021, 9.341], [2.792, 3.655, 7.443], [5.012, 0.698, 7.779], [2.661, 8.774, 8.504], [3.067, 4.83, 5.048], [5.715, 0.809, 12.729], [8.626, 5.834, 8.744], [5.753, 0.547, 20.183], [5.604, 2.549, 16.617], [2.179, 2.024, 23.95], [4.05, 0.882, 18.062], [3.882, 10.016, 19.645], [6.67, 7.354, 16.688], [7.428, 8.422, 23.524], [2.177, 5.835, 22.428], [0.428, 8.423, 23.526], [0.428, 3.171, 23.526], [7.428, 6.949, 22.136], [9.433, 8.39, 17.463], [0.427, 9.673, 21.941], [7.728, 7.465, 19.308], [0.429, 1.7, 22.136], [5.679, 7.277, 23.95], [0.429, 4.423, 21.943], [2.55, 5.459, 16.608], [9.176, 9.716, 23.897], [5.245, 3.302, 19.394], [9.91, 8.757, 14.595], [5.404, 8.7, 19.26], [9.177, 2.024, 23.949], [9.149, 0.388, 20.344], [3.929, 8.422, 23.527], [7.427, 1.699, 22.135], [6.103, 1.613, 18.391], [5.677, 5.835, 22.428], [6.408, 9.092, 14.298], [9.053, 5.233, 20.189], [5.625, 5.74, 20.22], [7.754, 2.554, 18.997], [2.178, 7.275, 23.952], [1.653, 0.066, 14.215], [5.677, 0.586, 22.425], [9.178, 7.275, 23.951], [0.666, 10.326, 18.192], [3.342, 3.992, 15.487], [3.926, 4.421, 21.944], [0.997, 8.383, 18.032], [7.427, 9.672, 21.94], [3.605, 2.127, 16.466], [3.926, 9.672, 21.942], [2.207, 5.53, 20.397], [2.175, 9.717, 23.9], [2.177, 0.586, 22.426], [0.428, 6.95, 22.137], [9.178, 0.587, 22.424], [5.678, 2.026, 23.95], [5.677, 4.467, 23.902], [2.736, 8.597, 18.93], [0.283, 6.784, 18.999], [7.428, 3.171, 23.526], [3.928, 1.699, 22.137], [8.461, 3.371, 15.983], [3.928, 6.948, 22.14], [7.426, 4.422, 21.943], [2.175, 4.466, 23.903], [7.246, 4.237, 19.781], [9.178, 5.836, 22.427], [0.096, 6.844, 14.754], [6.559, 3.488, 13.919], [9.79, 0.894, 16.144], [8.967, 6.508, 18.027], [3.892, 4.753, 19.615], [9.177, 4.465, 23.899], [2.305, 0.633, 20.371], [0.437, 0.92, 19.728], [5.678, 9.717, 23.899], [0.48, 4.73, 19.642], [5.9, 6.999, 18.465], [3.928, 3.171, 23.527], [10.297, 0.405, 14.175], [10.246, 1.277, 11.646], [7.523, 9.577, 19.668], [1.472, 7.272, 16.401], [7.014, 5.254, 15.563], [1.787, 4.065, 13.736], [0.267, 2.471, 14.339], [7.06, 0.048, 17.471], [0.793, 4.848, 15.516], [7.918, 9.01, 15.959], [3.43, 0.562, 12.818], [7.205, 5.218, 18.002], [4.097, 1.196, 14.854], [1.535, 2.252, 16.741], [6.556, 8.02, 11.779], [0.263, 2.772, 19.216], [6.206, 6.444, 13.955], [8.96, 6.343, 15.766], [6.381, 1.45, 14.771], [10.018, 4.704, 17.776], [10.215, 2.923, 16.565], [2.321, 4.323, 18.217], [4.207, 5.937, 17.872]]}, "structure_after_r2SCAN": {"cell_angstrom": [10.5, 10.5, 29.0], "elements": "O O O O O Si O Si O O O O Si O Si O Si O Si O O O O Si O Si Si Si O Si O O O Si O Si Si O Si Si O O Si O O Si O Si O O O O O O O Si Si O O O O Si O O O O O O Si O O Si O O O O Hf O Hf Hf Hf Hf O O O O O O O Hf O O O O O O Hf O Hf Hf O O O O O O Hf O O O O Hf O Hf O O O Hf O Hf O O O O Hf O O O O O Hf Hf Hf O O Hf Hf O O Hf O Hf Hf Hf U O Ho O Ho Ho O O O Ho Ho O O O O O O O Ho O U O O", "tags": "11101000101010011001111111101001000111111101001000110011101000000100001011211122222121222121112122121111212211212121222222112212221211111211211211111111111111111111111", "positions_angstrom": [[5.424, 0.896, 10.264], [1.989, 8.07, 9.819], [5.496, 4.677, 11.597], [7.817, 4.798, 7.814], [0.073, 3.879, 11.814], [1.522, 1.25, 6.063], [5.402, 3.393, 7.557], [4.64, 0.647, 6.194], [4.129, 8.226, 12.838], [2.52, 8.545, 5.243], [3.899, 4.491, 9.606], [1.077, 5.396, 6.544], [5.002, 10.344, 9.128], [9.558, 6.74, 7.775], [8.636, 4.002, 6.658], [9.455, 0.968, 9.094], [1.308, 8.987, 11.011], [3.071, 0.876, 5.949], [10.462, 2.067, 8.417], [1.53, 8.017, 12.314], [10.272, 6.108, 12.746], [7.501, 6.857, 9.402], [2.037, 10.347, 11.335], [9.553, 5.148, 11.66], [8.236, 0.718, 13.98], [5.798, 7.97, 13.188], [6.305, 7.693, 10.112], [1.106, 8.886, 5.961], [7.133, 2.65, 11.388], [4.436, 5.568, 5.562], [0.708, 10.421, 5.5], [0.762, 2.743, 9.653], [4.964, 9.688, 5.561], [10.241, 6.297, 6.356], [1.336, 2.779, 5.458], [2.868, 7.198, 12.768], [4.394, 5.48, 10.784], [7.863, 0.176, 11.065], [6.56, 1.129, 11.407], [9.397, 0.266, 10.57], [3.152, 5.882, 11.781], [9.496, 5.35, 10.032], [2.011, 4.146, 6.09], [10.206, 9.35, 10.699], [1.316, 8.785, 7.587], [4.153, 4.334, 8.042], [2.147, 2.498, 12.091], [5.995, 3.208, 6.033], [0.04, 7.7, 5.578], [4.352, 5.691, 7.183], [8.054, 4.926, 12.177], [4.938, 6.802, 10.05], [7.597, 3.036, 5.927], [9.241, 5.176, 5.688], [3.424, 10.004, 9.224], [0.769, 2.517, 11.246], [6.759, 3.962, 12.292], [9.753, 3.099, 7.399], [2.358, 6.471, 14.107], [5.626, 4.54, 5.168], [3.855, 8.33, 7.482], [4.02, 8.399, 5.852], [4.667, 7.1, 5.116], [5.421, 1.825, 5.429], [1.115, 1.322, 7.608], [5.983, 9.053, 9.261], [2.792, 3.655, 7.443], [5.012, 0.698, 7.779], [2.661, 8.774, 8.504], [3.067, 4.83, 5.048], [5.649, 0.969, 12.72], [8.626, 5.834, 8.744], [5.564, 0.782, 19.888], [5.365, 2.934, 16.429], [1.957, 2.286, 23.629], [3.849, 1.151, 17.826], [3.667, 10.267, 19.365], [6.643, 7.598, 16.484], [7.207, 8.683, 23.202], [1.955, 6.097, 22.107], [0.206, 8.684, 23.204], [0.207, 3.433, 23.204], [7.207, 7.21, 21.814], [9.235, 8.667, 17.244], [0.206, 9.935, 21.62], [7.491, 7.731, 19.093], [0.207, 1.962, 21.814], [5.458, 7.538, 23.628], [0.207, 4.685, 21.621], [2.458, 5.703, 16.289], [8.954, 9.977, 23.575], [5.057, 3.553, 19.164], [9.8, 8.976, 14.422], [5.224, 9.048, 18.791], [8.955, 2.286, 23.628], [8.932, 0.626, 20.011], [3.707, 8.683, 23.205], [7.205, 1.961, 21.814], [5.891, 1.896, 18.128], [5.456, 6.097, 22.106], [6.315, 9.17, 14.093], [8.832, 5.49, 19.877], [5.401, 6.023, 19.902], [7.557, 2.797, 18.728], [1.956, 7.537, 23.63], [1.537, 0.279, 14.105], [5.455, 0.848, 22.104], [8.956, 7.536, 23.629], [0.53, 10.548, 17.935], [3.14, 4.155, 15.188], [3.704, 4.683, 21.623], [0.822, 8.606, 17.808], [7.206, 9.934, 21.618], [3.406, 2.362, 16.24], [3.704, 9.933, 21.621], [2.006, 5.795, 20.077], [1.954, 9.978, 23.578], [1.956, 0.848, 22.105], [0.207, 7.211, 21.815], [8.956, 0.848, 22.103], [5.456, 2.287, 23.629], [5.456, 4.729, 23.58], [2.548, 8.786, 18.73], [0.058, 7.042, 18.764], [7.206, 3.433, 23.204], [3.706, 1.961, 21.815], [8.284, 3.553, 15.807], [3.706, 7.21, 21.818], [7.204, 4.684, 21.621], [1.953, 4.728, 23.581], [7.028, 4.48, 19.503], [8.956, 6.098, 22.105], [-0.045, 7.04, 14.596], [6.475, 3.63, 13.831], [9.633, 1.15, 16.02], [8.724, 6.8, 17.792], [3.688, 5.0, 19.317], [8.956, 4.726, 23.578], [2.096, 0.909, 20.058], [0.226, 1.172, 19.43], [5.457, 9.979, 23.577], [0.274, 4.998, 19.366], [5.694, 7.28, 18.172], [3.706, 3.433, 23.205], [10.17, 0.613, 14.091], [10.194, 1.305, 11.601], [7.304, 9.826, 19.422], [1.291, 7.491, 16.178], [6.868, 5.389, 15.411], [1.617, 4.295, 13.539], [0.089, 2.669, 14.188], [6.78, 0.477, 16.889], [0.638, 5.063, 15.308], [7.783, 9.281, 15.689], [3.367, 0.68, 12.764], [7.006, 5.46, 17.729], [4.01, 1.31, 14.754], [1.37, 2.488, 16.527], [6.525, 8.015, 11.683], [0.06, 3.034, 18.877], [5.92, 6.515, 13.841], [8.797, 6.541, 15.494], [6.272, 1.639, 14.796], [9.811, 4.996, 17.502], [10.059, 3.2, 16.402], [2.163, 4.577, 17.913], [4.066, 6.175, 17.521]]}, "notes_on_the_results": {"known_limit": "Where our DFT code holds a lanthanide's 4f shell in the core, it uses pslibrary's PAW files with an added f projector. That projector was set by agreement with VASP, so a repeat in VASP isn't wholly independent. "}, "run_times": ["melt and quench of 2 cells with the learned potential PET-MAD, 64 runs (167 atoms): 2,405 to 5,706 s each on 4 vCPUs (AMD EPYC, Intel Xeon).", "r²SCAN relaxation in our DFT code, 128 runs (167 atoms): 357 to 2,439 s each on 16 vCPUs (AMD EPYC, Intel Xeon).", "HSE06 single point in our DFT code, 4 runs (167 atoms): 671 to 1,507 s each on 16 vCPUs (AMD EPYC, Intel Xeon)."]}